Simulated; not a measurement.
{"formula": "La2RuCu2", "space_group": "C2/m", "property": "relaxed structure and formation energy", "method": {"name": "r²SCAN", "program": "dft", "known_error": "On alloys and other crystals with few anions or none in our tests, it missed measured formation enthalpies by 0.05 eV per atom and volumes by 1.5% on average. Its competing phases and elements may have used any of our builds. Put on one zero, their energies agreed within 0.13 meV per atom in nine of ten, but about one magnetic run in fifty ended in another state."}, "notes": ["A learned potential took the relaxation's first steps, and DFT finished it. No distortion of lower symmetry was looked for, except any that an order of spins or orbitals brings, so the crystal may be unstable against one.", "The hull is built from a list of measured and predicted phases of these elements, in the same method. Most of those were relaxed by a learned potential and then loosely by DFT, which in a few left the potential's cell as it was.", "In our tests the cohesive energies of 22 transition metals missed by 0.4 eV per atom on average, and a compound carries its elements' errors in proportion.", "The states at the Fermi level are averaged over about 0.1 eV.", "A label such as La1 counts that element's sites, in the structure's order.", "The formation energy is relative to double hcp La, hcp Ru and fcc Cu.", "Our list of phases has no other structure of this formula, so none was compared."], "structure": {"cell": {"a": 10.881, "b": 4.046, "c": 11.648, "beta": 117.65}, "sites": [["La", "4i", 0.0711, 0, 0.3659], ["La", "4i", 0.2131, 0, 0.1249], ["Ru", "4i", 0.2772, 0, 0.7034], ["Cu", "4i", 0.3799, 0, 0.4142], ["Cu", "4i", 0.4885, 0, 0.1026]], "relaxed_in": "r²SCAN", "before_relaxation": {"source": "a calculated one from the Alexandria database", "space_group": "C2/m", "cell": {"a": 10.976, "b": 4.067, "c": 11.652, "beta": 117.74}, "sites": [["La", "4i", 0.0693, 0, 0.3644], ["La", "4i", 0.2105, 0, 0.123], ["Ru", "4i", 0.2764, 0, 0.701], ["Cu", "4i", 0.3793, 0, 0.4151], ["Cu", "4i", 0.4855, 0, 0.1037]]}}, "values": {"formation_energy_eV_per_atom": -0.155, "energy_above_hull_meV_per_atom": 65, "cohesive_energy_eV_per_atom": 4.54, "band_gap_eV": 0.0, "states_at_fermi_level_per_eV_per_atom": 0.73, "unenhanced_sommerfeld_coefficient_mJ_per_K2_per_mol_of_atoms": 1.72, "density_g_per_cm3": 7.4, "volume_Å3_per_atom": 22.71, "magnetic_order": "none", "dimensions_of_bonding": 3, "is_polar": false, "nearest_neighbours_Å": {"Cu–Cu": 2.45, "Ru–Cu": 2.5, "La–Ru": 2.81}, "neighbours": {"La1": "4 Ru (2 at 2.95, 1 at 3.49 and 1 at 3.51 Å), 7 Cu at 3.11 to 3.43 Å and 1 La at 3.78 Å", "La2": "2 Ru at 2.81 Å, 6 Cu at 3.00 to 3.25 Å and 3 La (1 at 3.78 and 2 at 3.92 Å)", "Ru": "3 Cu (1 at 2.50 and 2 at 2.59 Å) and 6 La (4 at 2.81 to 2.95 and 2 at 3.49 to 3.51 Å)", "Cu1": "1 Cu at 2.45 Å, 2 Ru at 2.59 Å and 6 La at 3.00 to 3.14 Å", "Cu2": "1 Ru at 2.50 Å, 1 Cu at 2.52 Å (Ru–Cu–Cu 110°) and 7 La at 3.09 to 3.43 Å"}, "lowest_mixture_of_other_formulas": [{"formula": "LaCu5", "space_group": "P6/mmm", "share_of_atoms": 0.48, "formation_energy_eV_per_atom": -0.137, "structure_is_from": "the Materials Project"}, {"formula": "La2Ru", "space_group": "Pnma", "share_of_atoms": 0.36, "formation_energy_eV_per_atom": -0.319, "structure_is_from": "OQMD"}, {"formula": "LaRu", "space_group": "P6_3/mmc", "share_of_atoms": 0.16, "formation_energy_eV_per_atom": -0.244, "structure_is_from": "OQMD"}], "energy_above_that_mixture_meV_per_atom": 65}, "notes_on_the_results": {"notes": ["No lower state came from starting with parallel spins."]}, "run_times": {"relaxation_and_ground_state": ["The learned potential PET-MAD, first guess at the structure, which DFT may not use (10 atoms): 12 s on 4 vCPUs (AMD EPYC).", "r²SCAN single point, 2 runs (10 atoms): 24 s (180 k-points, light settings) and 29 s (48 k-points, spin-polarised) on 4 vCPUs (AMD EPYC).", "r²SCAN single point, 3 runs (10 atoms): from 14 s (450 k-points) to 17 s (180 k-points, spin-polarised, light settings) on 16 vCPUs (AMD EPYC), summing to 45 s.", "r²SCAN relaxation (10 atoms, 200 k-points, 6 steps): 18 s on 16 vCPUs (AMD EPYC).", "r²SCAN single point with band energies (10 atoms, 240 k-points, bands at 283 k-points): 20 s on 16 vCPUs (AMD EPYC).", "Together these used 26 vCPU-minutes."]}}